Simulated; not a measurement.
{"formula": "NaBr·2H2O", "space_group": "P2_1/c", "property": "point defect", "of": {"defect": "O on Br's site"}, "method": {"name": "HSE06 supercell at one k-point, with the atoms held where r²SCAN+rVV10 left them after a search in PBEsol, and corrected for its size", "program": "VASP 6.6.1, with our DFT code for the band gap and the permittivities, and pydefect 0.10.1 for the correction"}, "notes": ["Charges from +1 to −1 were calculated, in a supercell of 96 atoms whose images lie 10.3 Å apart. There, at one mean-value k-point, away from Γ, VASP relaxed eleven defect structures with PBEsol, and then, with r²SCAN+rVV10, the best at each charge that the defect held. A relaxation stops, often at its first step in the second functional, once it is predicted to gain under 4 meV more in the first or 8 meV in the second, and that gain is counted. One that runs out of steps may have up to 50 meV left. The size correction (after Kumagai and Oba) uses a static permittivity of 4.0 to 5.4 by axis.", "Only the nearest neighbours are listed, so longer bonds may be left out.", "The remaining notes are on the crystal's structure and ground state.", "The gap in r²SCAN+rVV10 is typically 20 to 30% too narrow, by our tests."], "caution": "Some of these results are doubtful; see the notes after them.", "values": {"host_band_gap_eV": 5.74, "stable_charges": [1, -1], "transition_levels": [{"charges": "+1/-1", "above_valence_band_eV": 2.0, "below_conduction_band_eV": 3.74}]}, "structure": {"cell": {"a": 6.553, "b": 10.271, "c": 6.637, "beta": 115.31}, "sites": [["Na", "4e", 0.0099, 0.1674, 0.4533], ["O", "4e", 0.2073, 0.6851, 0.8303], ["O", "4e", 0.2211, 0.0115, 0.7234], ["H", "4e", 0.2183, 0.5969, 0.7807], ["H", "4e", 0.2434, 0.0405, 0.8714], ["H", "4e", 0.3609, 0.7036, 0.9373], ["H", "4e", 0.3707, 0.5135, 0.2392], ["Br", "4e", 0.2948, 0.1195, 0.2182]], "relaxed_in": "r²SCAN+rVV10", "starting_structure": "a calculated one from the Materials Project"}, "ground_state": {"method": "r²SCAN+rVV10", "program": "our DFT code", "energy_above_hull_meV_per_atom": 0, "magnetic_order": "none"}, "notes_on_the_results": {"notes": ["VASP then ran HSE06 on three of the defect's structures and on the perfect cell, with the atoms held. Those are the states that were stable in r²SCAN or might become so, and the hybrid hasn't tested any other charge. The valence-band top is the perfect cell's highest level, moved by r²SCAN's step from its k-point to the true top, and the gap of 5.7 eV is HSE06's by our DFT code.", "As the Fermi level rises through the gap, the defect's charge goes from +1 to −1. (+1/−1) lies 2.00 eV above the valence-band top and 3.74 eV below the conduction-band bottom. It takes more than one electron at once (negative U), and there the charge 0 lies 0.27 eV higher.", "Counting from the valence-band top, the study from r²SCAN+rVV10's energies, in the same gap, has (+1/−1) at 1.85 eV.", "At a charge of −1, it has 3 H at 1.02 to 1.66 Å and 1 Na at 2.39 Å, where Br had 4 H at 2.33 to 2.58 Å and 2 Na at 2.93 Å (of which 1 Na is now 3.30 Å away and 1 H is now 3.53 Å away), and lies 0.8 Å off the site, and one H atom has moved 1.2 Å towards the defect's site. At a charge of +1, it has 3 H at 0.98 to 2.32 Å, where Br had 4 H at 2.33 to 2.58 Å and 2 Na at 2.93 Å (of which 2 Na are now 3.59 to 4.43 Å away and 1 H is now 4.19 Å away), and lies 1.8 Å off the site, and one H atom has moved 1.2 Å off its site.", "At a charge of +1, HSE06 leaves a force of 0.9 eV/Å, net of any in the perfect cell, on an atom, so that state might gain up to some tenths of an eV by relaxing.", "At a charge of −1 at least one starting structure didn't settle, or rearranged the whole cell, and is left out.", "HSE06 often makes so wide a gap too narrow, by a few tenths of an eV or, in the widest, by over 2 eV, so levels may lie further from one edge or both than is given, and one just inside the true gap may be missed."], "on_the_method": {"known_error": "This sort of defect wasn't checked systematically, but donors' levels deeper than 0.1 eV were 0.3 eV from measured ones on average, and anion vacancies' 0.5 eV."}}, "run_times": {"this_property": ["Our DFT code, r²SCAN single point (32 atoms, 24 k-points): 12 s on 4 vCPUs (AMD EPYC).", "Our DFT code, r²SCAN single point (32 atoms, 96 k-points): 10 s on 16 vCPUs (AMD EPYC).", "Our DFT code, r²SCAN single point with band energies, 3 runs (32 atoms, 24 k-points): from 6 s (bands at 20 k-points) to 9 s (bands at 86 k-points) on 16 vCPUs (AMD EPYC), summing to 23 s.", "Our DFT code, HSE06 single point with band energies (32 atoms, 20 k-points, bands at 2 k-points): 92 s on 16 vCPUs (Intel Xeon).", "Our DFT code, r²SCAN single point with band energies (32 atoms, 48 k-points, bands at 4 k-points): 5 s on 16 vCPUs (AMD EPYC).", "Our DFT code, r²SCAN DFPT Γ-point phonons, permittivity and Born charges with their ground state (32 atoms, 24 k-points, further k-points of its own for the field's response): 45 s on 16 vCPUs (Intel Xeon).", "pydefect, finite-size charge corrections, 13 runs: 2 to 3 s each on 4 vCPUs, summing to 28 s.", "Its runs, timed or not, include those on the perfect crystal, and the semilocal search for the defect's structures."]}}